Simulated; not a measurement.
{"formula": "BaPd4B", "space_group": "Pnma", "property": "relaxed structure and formation energy", "method": {"name": "r²SCAN", "program": "dft", "known_error": "On alloys and other crystals with few anions or none in our tests, it missed measured formation enthalpies by 0.05 eV per atom and volumes by 1.5% on average. Its competing phases and elements may have used one too. Put on one zero, their energies agreed within 0.13 meV per atom in nine of ten, but about one magnetic run in fifty ended in another state."}, "notes": ["A learned potential took the relaxation's first steps, and DFT finished it. No distortion of lower symmetry was looked for, except any that an order of spins or orbitals brings, so the crystal may be unstable against one.", "The hull is built from a list of measured and predicted phases of these elements, in the same method. Most of those were relaxed by a learned potential and then loosely by DFT, which in a few left the potential's cell as it was.", "In our tests the cohesive energies of 22 transition metals missed by 0.4 eV per atom on average, and a compound carries its elements' errors in proportion.", "The states at the Fermi level are averaged over about 0.1 eV.", "A label such as Pd1 counts that element's sites, in the structure's order.", "Our list of phases has no other structure of this formula, so none was compared."], "values": {"formation_energy_eV_per_atom": -0.524, "energy_above_hull_meV_per_atom": 0, "cohesive_energy_eV_per_atom": 4.63, "band_gap_eV": 0.0, "states_at_fermi_level_per_eV_per_atom": 0.22, "unenhanced_sommerfeld_coefficient_mJ_per_K2_per_mol_of_atoms": 0.53, "density_g_per_cm3": 9.12, "volume_Å3_per_atom": 17.41, "magnetic_order": "none", "dimensions_of_bonding": 3, "is_polar": false, "nearest_neighbours_Å": {"Pd–B": 2.09, "Ba–Pd": 3.11}, "neighbours": {"Ba": "15 Pd at 3.11 to 3.64 Å, 3 B (2 at 3.40 and 1 at 3.63 Å) and 2 Ba at 3.70 Å", "Pd1": "1 B at 2.18 Å, 8 Pd at 2.72 to 3.10 Å and 4 Ba (2 at 3.20 and 2 at 3.57 Å)", "Pd2": "1 B at 2.09 Å, 6 Pd at 2.72 to 2.90 Å and 3 Ba (1 at 3.11 and 2 at 3.18 Å)", "Pd3": "2 B at 2.15 and 2.20 Å (99° apart), 7 Pd at 2.75 to 2.98 Å and 4 Ba (2 at 3.39, 1 at 3.43 and 1 at 3.64 Å)", "B": "6 Pd at 2.09 to 2.20 Å [BPd₆ trigonal prism]"}, "lowest_mixture_of_other_formulas": [{"formula": "Pd2B", "space_group": "Pnnm", "share_of_atoms": 0.5, "formation_energy_eV_per_atom": -0.277, "structure_is_from": "the Materials Project"}, {"formula": "BaPd2", "space_group": "Fd-3m", "share_of_atoms": 0.5, "formation_energy_eV_per_atom": -0.648, "structure_is_from": "the Materials Project"}], "energy_above_that_mixture_meV_per_atom": -62}, "structure": {"cell": {"a": 6.14, "b": 5.642, "c": 12.064}, "sites": [["Ba", "4c", 0.1862, 0.25, 0.1645], ["Pd", "4c", 0.1077, 0.25, 0.7323], ["Pd", "4c", 0.4364, 0.25, 0.5595], ["Pd", "8d", 0.1664, 0.506, 0.4185], ["B", "4c", 0.097, 0.25, 0.5517]], "relaxed_in": "r²SCAN", "before_relaxation": {"source": "a calculated one from the Materials Project", "space_group": "Pnma", "cell": {"a": 6.258, "b": 5.708, "c": 12.148}, "sites": [["Ba", "4c", 0.1855, 0.25, 0.1642], ["Pd", "4c", 0.1105, 0.25, 0.7318], ["Pd", "4c", 0.4365, 0.25, 0.5591], ["Pd", "8d", 0.1653, 0.506, 0.4184], ["B", "4c", 0.0992, 0.25, 0.5515]]}}, "notes_on_the_results": {"notes": ["The formation energy is relative to bcc Ba, fcc Pd (ferromagnetic in r²SCAN, unlike the real metal; the moments lower it by about 10 meV per atom) and α-rhombohedral B.", "The relaxed crystal is itself among the listed phases, one from the Materials Project, and the Materials Project or the COD lists a sample in its space group.", "No lower state came from starting with parallel spins."]}, "run_times": {"relaxation_and_ground_state": ["r²SCAN single point, 2 runs (24 atoms): 37 s (24 k-points, spin-polarised) and 37 s (80 k-points, light settings) on 4 vCPUs (AMD EPYC).", "r²SCAN single point, 3 runs (24 atoms): from 16 s (80 k-points, spin-polarised, light settings) to 22 s (216 k-points) on 16 vCPUs (AMD EPYC), summing to 58 s.", "r²SCAN relaxation (24 atoms, 100 k-points, 4 steps): 25 s on 16 vCPUs (AMD EPYC).", "r²SCAN single point with band energies (24 atoms, 120 k-points, bands at 127 k-points): 38 s on 16 vCPUs (AMD EPYC).", "Together these used 37 vCPU-minutes."]}}